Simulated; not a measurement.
{"material": "amorphous P₀.₈Ti₀.₂O₂.₄ on 4H-SiC", "family": "amorphous insulators on GaN and silicon carbide", "design": {"channel": "4H-SiC", "host": "P", "guest": "Ti", "share": 0.2, "nitrogen": 0}, "what": "one cell of amorphous P₀.₈Ti₀.₂O₂.₄", "formula": "Ti6O72P24", "method": "Quenched from the melt with the learned potential PET-MAD, which also gave the vibrations, and relaxed with its cell in r²SCAN (our DFT code). The gap with vibrations is from one snapshot, so its difference from the gap at rest is noisy. A gap is at Γ. It passes over one filled level for every 20 anions, and up to as many empty ones that are spread over fewer than ten atoms. The optical permittivity is from r²SCAN in VASP.", "check_against_measurements": {"summary": "Barriers for holes were compared with 18 photoemission values from three groups, mostly of simple oxides on GaN. A change of insulator within one group's values was 0.63 eV off, against 1.03 eV for predicting no change, but among the metal oxides alone it was hardly better than predicting no change. Barriers for electrons failed the same check (1.6 eV off, no better than no change), and oxynitrides, the interface's own dipole and the other properties are unchecked.", "properties": {"barrier for holes": {"bar": "missed, with an error in a change of 0.63 eV, where 0.5 was allowed and predicting no change gives 1.03", "least_change_taken_as_resolved": "0.65 eV"}}, "failed": {"barrier for electrons": "an error in a change of 1.63 eV, against a bar of 0.50 and 1.60 for predicting no change"}}, "known_limit": "Against 12 measured cases on GaN and SiC, ten of this method's conduction edges were within about 0.8 eV, as often high as low. MgO's was about 3 eV too low, and that of an oxide of Al and Ti 1.5 eV too high. So a change in the barrier for electrons between insulators was no better than predicting none.", "caveats": ["By our own rule, a cell is partly crystallised if its cations' strongest Bragg peak is over half a perfect crystal's. Glassy ones have 0.15 to 0.4 of it, and some lie between.", "The hybrid's gaps of these glasses can miss those of real films by about 2 eV either way. Silica's is 9.9 eV against a measured 8.9 (Afanas'ev and Stesmans, 2000), and MgO's barriers on GaN are 2.3 eV for holes and 0.1 for electrons, against a measured 1.2 and 2.8 (Supardan and colleagues, 2019)."], "quench_ps": 13.8, "partly_crystallised": false, "density_g_cm3": 2.056, "optical_permittivity_zz": 2.419, "gap_ev": {"r2scan": 2.803, "hse06": 4.053, "dielectric_dependent_pbe0": 6.457, "dielectric_dependent_pbe0_with_vibrations": 6.363}, "cations": {"P": {"anions_around": 4.0, "median_bond_angstrom": 1.548}, "Ti": {"anions_around": 5.833, "median_bond_angstrom": 1.956}}, "largest_force_left_ev_angstrom": 0.029, "structure_from_learned_potential": {"lattice_angstrom": [[12.344, 0.0, 0.0], [0.0, 12.344, 0.0], [0.0, 0.0, 12.344]], "sites_fractional": [["P", 0.7609, 0.4881, 0.2251], ["O", 0.0303, 0.5023, 0.5422], ["P", 0.2245, 0.596, 0.8592], ["O", 0.8405, 0.0257, 0.3793], ["Ti", 0.1529, 0.2297, 0.7148], ["O", 0.6382, 0.5377, 0.2507], ["O", 0.7859, 0.2204, 0.421], ["P", 0.7248, 0.6939, 0.5094], ["O", 0.4372, 0.082, 0.3779], ["O", 0.2401, 0.6058, 0.7303], ["O", 0.6134, 0.2431, 0.9134], ["P", 0.7713, 0.6, 0.9251], ["O", 0.5154, 0.9067, 0.1146], ["O", 0.9896, 0.9704, 0.8413], ["O", 0.3103, 0.1874, 0.2506], ["P", 0.3039, 0.9678, 0.9374], ["Ti", 0.2825, 0.3788, 0.9958], ["P", 0.8046, 0.1465, 0.1476], ["P", 0.3156, 0.5595, 0.6372], ["P", 0.0934, 0.0203, 0.858], ["O", 0.7978, 0.2442, 0.0722], ["O", 0.1388, 0.3795, 0.6637], ["O", 0.3633, 0.3068, 0.4229], ["O", 0.5739, 0.4282, 0.9431], ["O", 0.35, 0.991, 0.2139], ["O", 0.5943, 0.2993, 0.1147], ["O", 0.7498, 0.4466, 0.1118], ["O", 0.6696, 0.6892, 0.6258], ["O", 0.9852, 0.4356, 0.8603], ["P", 0.4086, 0.3356, 0.6823], ["O", 0.3927, 0.6331, 0.5894], ["O", 0.1479, 0.3603, 0.4579], ["Ti", 0.5062, 0.34, 0.4333], ["P", 0.5218, 0.3253, 0.9028], ["O", 0.3166, 0.256, 0.6847], ["O", 0.1556, 0.0829, 0.7703], ["O", 0.491, 0.6662, 0.3019], ["P", 0.6666, 0.5922, 0.7134], ["P", 0.2788, 0.4797, 0.1779], ["O", 0.8533, 0.4057, 0.4758], ["P", 0.1985, 0.179, 0.972], ["O", 0.1836, 0.938, 0.906], ["O", 0.9517, 0.5822, 0.7194], ["P", 0.4019, 0.8989, 0.141], ["O", 0.3155, 0.8981, 0.0447], ["O", 0.8348, 0.0415, 0.1064], ["O", 0.1016, 0.1804, 0.5869], ["O", 0.4819, 0.3317, 0.5848], ["O", 0.6339, 0.6136, 0.4426], ["P", 0.5841, 0.2169, 0.2007], ["O", 0.274, 0.6815, 0.9222], ["O", 0.3719, 0.4201, 0.1199], ["O", 0.0943, 0.6042, 0.8666], ["O", 0.1964, 0.4862, 0.086], ["O", 0.4752, 0.6449, 0.0931], ["Ti", 0.8809, 0.5011, 0.5969], ["O", 0.4911, 0.3244, 0.7766], ["O", 0.7556, 0.3767, 0.2979], ["O", 0.2362, 0.4187, 0.2749], ["P", 0.1312, 0.4349, 0.553], ["P", 0.568, 0.5756, 0.3462], ["O", 0.3608, 0.4532, 0.6938], ["O", 0.9045, 0.6186, 0.9137], ["O", 0.0181, 0.2497, 0.7903], ["O", 0.732, 0.6573, 0.0189], ["O", 0.7289, 0.7985, 0.4582], ["O", 0.8349, 0.2933, 0.8705], ["O", 0.217, 0.2564, 0.8769], ["P", 0.7645, 0.3444, 0.4208], ["O", 0.4941, 0.4832, 0.3821], ["P", 0.8732, 0.1368, 0.3675], ["P", 0.397, 0.0999, 0.2687], ["O", 0.558, 0.5561, 0.7403], ["P", 0.925, 0.3315, 0.7998], ["O", 0.2319, 0.5177, 0.5494], ["P", 0.9811, 0.5597, 0.8346], ["O", 0.7664, 0.4766, 0.9114], ["O", 0.2914, 0.0916, 0.9852], ["O", 0.4892, 0.1332, 0.1805], ["Ti", 0.7163, 0.3494, 0.9895], ["O", 0.0932, 0.1107, 0.96], ["O", 0.6874, 0.1454, 0.2126], ["Ti", 0.2422, 0.283, 0.3555], ["O", 0.7444, 0.5061, 0.6674], ["O", 0.6563, 0.3607, 0.4752], ["O", 0.3885, 0.9592, 0.8577], ["O", 0.4101, 0.3053, 0.9543], ["O", 0.5565, 0.2671, 0.3118], ["O", 0.2024, 0.2572, 0.0669], ["O", 0.366, 0.789, 0.204], ["P", 0.4184, 0.6721, 0.1912], ["O", 0.1746, 0.1577, 0.4035], ["O", 0.2549, 0.4767, 0.8838], ["P", 0.0832, 0.1154, 0.478], ["O", 0.3171, 0.5957, 0.2216], ["O", 0.0699, 0.9996, 0.4887], ["O", 0.8988, 0.3716, 0.6865], ["O", 0.9793, 0.1792, 0.4252], ["O", 0.7315, 0.6484, 0.811], ["O", 0.8823, 0.1862, 0.2482], ["O", 0.8262, 0.6221, 0.5174], ["O", 0.8447, 0.5611, 0.2619]]}, "structure_after_r2scan": {"lattice_angstrom": [[12.025, 0.211, -0.021], [0.211, 11.813, -0.164], [-0.021, -0.164, 12.418]], "sites_fractional": [["P", 0.7637, 0.4977, 0.2375], ["O", 0.0264, 0.5189, 0.5551], ["P", 0.2347, 0.5989, 0.8549], ["O", 0.8377, 0.0093, 0.3711], ["Ti", 0.1537, 0.2209, 0.7114], ["O", 0.6354, 0.5398, 0.2693], ["O", 0.787, 0.2157, 0.4196], ["P", 0.7037, 0.7151, 0.5253], ["O", 0.447, 0.0842, 0.3585], ["O", 0.2535, 0.6058, 0.7278], ["O", 0.6234, 0.2258, 0.9217], ["P", 0.7725, 0.6293, 0.9373], ["O", 0.5232, 0.8955, 0.1186], ["O", 0.9867, 0.9537, 0.8313], ["O", 0.3067, 0.1991, 0.245], ["P", 0.3114, 0.9451, 0.9208], ["Ti", 0.2829, 0.3749, 0.9947], ["P", 0.8146, 0.1421, 0.139], ["P", 0.3255, 0.5526, 0.6318], ["P", 0.093, 0.0033, 0.8486], ["O", 0.8115, 0.2501, 0.0748], ["O", 0.1386, 0.3783, 0.6651], ["O", 0.3543, 0.3164, 0.4262], ["O", 0.5814, 0.424, 0.9296], ["O", 0.3457, 0.9993, 0.1936], ["O", 0.6, 0.3146, 0.1137], ["O", 0.7553, 0.4621, 0.1213], ["O", 0.6513, 0.7138, 0.6423], ["O", 0.9878, 0.4468, 0.8621], ["P", 0.4175, 0.3117, 0.6772], ["O", 0.4038, 0.6232, 0.5806], ["O", 0.1304, 0.3583, 0.461], ["Ti", 0.5043, 0.33, 0.4321], ["P", 0.5315, 0.3113, 0.8994], ["O", 0.3199, 0.2361, 0.6824], ["O", 0.1553, 0.0672, 0.7628], ["O", 0.477, 0.6719, 0.3125], ["P", 0.655, 0.616, 0.7309], ["P", 0.2638, 0.477, 0.18], ["O", 0.8561, 0.4085, 0.4837], ["P", 0.2003, 0.1681, 0.9613], ["O", 0.187, 0.9154, 0.8934], ["O", 0.9403, 0.5997, 0.7278], ["P", 0.4045, 0.8937, 0.133], ["O", 0.3259, 0.883, 0.0312], ["O", 0.8497, 0.0346, 0.0903], ["O", 0.1044, 0.1692, 0.5827], ["O", 0.4921, 0.2915, 0.5803], ["O", 0.618, 0.6256, 0.4592], ["P", 0.5877, 0.2224, 0.1903], ["O", 0.2877, 0.6853, 0.919], ["O", 0.3622, 0.4075, 0.1299], ["O", 0.101, 0.6182, 0.8596], ["O", 0.1892, 0.4891, 0.0807], ["O", 0.4733, 0.6252, 0.1066], ["Ti", 0.8711, 0.5159, 0.6053], ["O", 0.5004, 0.3014, 0.7733], ["O", 0.768, 0.3773, 0.3006], ["O", 0.209, 0.4205, 0.2722], ["P", 0.1256, 0.4385, 0.558], ["P", 0.5575, 0.5794, 0.3616], ["O", 0.374, 0.4388, 0.6827], ["O", 0.9103, 0.6433, 0.9235], ["O", 0.0163, 0.2481, 0.7889], ["O", 0.7338, 0.6943, 0.0305], ["O", 0.6991, 0.8237, 0.4755], ["O", 0.8332, 0.3056, 0.8746], ["O", 0.2162, 0.2511, 0.8708], ["P", 0.7682, 0.347, 0.423], ["O", 0.484, 0.4832, 0.392], ["P", 0.8736, 0.1235, 0.3635], ["P", 0.3981, 0.1069, 0.2535], ["O", 0.5458, 0.5837, 0.7652], ["P", 0.9244, 0.34, 0.8021], ["O", 0.2339, 0.5127, 0.5486], ["P", 0.9818, 0.5769, 0.8386], ["O", 0.7689, 0.5003, 0.9259], ["O", 0.2989, 0.077, 0.9645], ["O", 0.4876, 0.1434, 0.1636], ["Ti", 0.7233, 0.3625, 0.9947], ["O", 0.0934, 0.0984, 0.9515], ["O", 0.691, 0.1396, 0.1959], ["Ti", 0.2312, 0.2855, 0.3576], ["O", 0.7321, 0.5227, 0.679], ["O", 0.6553, 0.37, 0.4728], ["O", 0.3958, 0.9283, 0.8397], ["O", 0.4161, 0.3014, 0.9515], ["O", 0.5616, 0.2696, 0.3051], ["O", 0.2051, 0.2468, 0.0594], ["O", 0.3579, 0.7911, 0.2007], ["P", 0.4104, 0.6666, 0.1988], ["O", 0.1826, 0.1448, 0.4006], ["O", 0.2587, 0.4732, 0.8796], ["P", 0.0921, 0.0987, 0.474], ["O", 0.3038, 0.5957, 0.228], ["O", 0.0864, 0.9774, 0.4841], ["O", 0.8936, 0.3804, 0.6912], ["O", 0.9824, 0.1616, 0.4226], ["O", 0.7284, 0.6752, 0.8234], ["O", 0.8876, 0.1741, 0.247], ["O", 0.812, 0.6417, 0.5301], ["O", 0.8444, 0.575, 0.2803]]}, "run_times": ["r²SCAN and HSE06 on the channel's crystal in our DFT code (8 atoms): 8 s on 16 vCPUs (Intel Xeon).", "melt, quench and vibrations of the glass with PET-MAD, 6 runs (102 atoms): 965 to 1,821 s each on 4 vCPUs (AMD EPYC, Intel Xeon).", "r²SCAN relaxation of the glass in our DFT code, 6 runs (102 atoms): 288 to 1,166 s each on 16 vCPUs (AMD EPYC, Intel Xeon).", "levels of the glass in our DFT code, once with HSE06 and twice with dielectric-dependent PBE0, 6 runs (102 atoms): 188 to 646 s each on 16 vCPUs (AMD EPYC, Intel Xeon).", "melt and quench of the insulator on the channel with PET-MAD, 10 runs (282 atoms): 1,175 to 1,915 s each on 16 vCPUs (AMD EPYC).", "r²SCAN relaxation of the stack in our DFT code, 10 runs (378 atoms): 286 to 850 s each on 16 vCPUs (AMD EPYC, Intel Xeon)."]}